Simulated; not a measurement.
{"formula": "HfZrO", "space_group": "P2_1/c", "property": "orbital make-up of the electronic states", "method": {"name": "r²SCAN, with Löwdin's projections of the states", "program": "our DFT code", "known_error": "In our tests on 61 crystals, our DFT code and VASP agreed within 0.05 eV on a centre and 1 point on a share nine times in ten, but another choice of orbitals often changes a share by 10 to 60% of itself, and typically moves a centre by 0.1 eV, or by 0.3 for an early metal's d and 0.7 for a metal's p."}, "notes": ["Our DFT code projects the states on free atoms' orbitals, made orthogonal by Löwdin's method, and our own script averages over energy, so counts and shares are approximate.", "A shell's centre is the mean energy of the middle 80% of its filled states, over all its element's atoms, and its marks are the means around their 10% and 90% points. Its count includes its share of the bonds, so a formally empty shell has one too.", "What a shell has below the lowest energy that is counted, as in the 2s bands of N, O and F, is left out, so its count can be short.", "Energies are from the Fermi level, and states are counted down to −12 eV. A shell may have gaps between its marks, so its centre is a mean and needn't be a level. Weight in a distant band can pull a mark far out, and the centre too.", "Densities of states are of both spins, and are converged to about 5%, except beside narrow peaks and in dips. Those at the Fermi level are averaged over about 0.1 eV, so beside a steep edge they take in its tail.", "The rest of the states lies in shells that aren't named, such as most elements' outer s, or in no orbital, as between the atoms. Most metals' empty p shells aren't projected on, so their neighbours' counts and shares take in part of that weight.", "These states are calculated without spin–orbit coupling, which would split Hf 5d."], "values": {"filled_shells": {"Hf 5d": {"electrons_per_atom": 2.7, "centre_eV": -2.3, "lower_mark_eV": -7.4, "upper_mark_eV": -0.5}, "Zr 4d": {"electrons_per_atom": 2.9, "centre_eV": -2.1, "lower_mark_eV": -7.1, "upper_mark_eV": -0.5}, "O 2p": {"electrons_per_atom": 4.8, "centre_eV": -7.2, "lower_mark_eV": -8.0, "upper_mark_eV": -5.8}}, "states_at_the_fermi_level_per_eV_per_atom": 0.3, "mean_states_per_eV_per_atom_in_ranges_from_the_fermi_level": {"−1.5 to 0 eV": 0.64, "−0.3 to 0 eV": 0.31, "0 to 0.3 eV": 0.38, "0 to 1.5 eV": 0.43}, "shares_at_the_fermi_level_percent": {"Zr 4d": 44, "Hf 5d": 40, "O 2p": 4, "the rest": 12}, "states_at_the_fermi_level_per_eV_per_atom_of_its_element": {"Hf 5d": 0.36, "Zr 4d": 0.39, "O 2p": 0.038}}, "structure": {"cell": {"a": 6.029, "b": 5.729, "c": 6.027, "beta": 116.17}, "sites": [["Hf", "4e", 0.1298, 0.1611, 0.3695], ["Zr", "4e", 0.3687, 0.6588, 0.631], ["O", "4e", 0.244, 0.0021, 0.7456]], "relaxed_in": "r²SCAN", "starting_structure": "a calculated one from the Alexandria database"}, "ground_state": {"method": "r²SCAN", "program": "our DFT code", "energy_above_hull_meV_per_atom": 37, "magnetic_order": "none"}, "notes_on_the_results": {"notes": ["Within 1.5 eV of the Fermi level the density of states, per eV and atom and averaged over about 0.1 eV, is highest (0.85) at the lower end of that range. Within 1.5 eV of the Fermi level it is lowest (0.27) at −0.10 eV.", "The remaining notes are on the crystal's structure and ground state.", "Another structure of this formula, one from Alexandria in space group P2_1/c too but with its atoms arranged differently, lies 14 meV per atom below the crystal."]}, "run_times": {"this_property": ["Our DFT code, r²SCAN single point with density of states (12 atoms, 294 k-points, 12×12×12 k-mesh for the density of states): 54 s on 16 vCPUs (AMD EPYC)."]}}